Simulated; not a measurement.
{"formula": "PtAuGe3", "space_group": "C2/m", "property": "Mössbauer parameters", "of": {"nucleus": "197Au"}, "method": {"name": "r²SCAN", "program": "dft", "known_error": "Those of linear gold(I) were 11 to 38% too small, and those of square-planar gold(III) up to 1.9 mm/s off, most of all where the measured one is near zero."}, "notes": ["Spin–orbit coupling is left out, which can move the gradients at and beside Pt and Au. In our tests it moved some heavy elements' by next to nothing, and Bi's in Bi₂Se₃ by over half.", "The line was fitted to shifts from −1.47 to +2.45 mm/s, so one outside that range may be further off."], "values": {"sites": {"Au": {"isomer_shift_mm_per_s": null, "quadrupole_splitting_mm_per_s": -2.0, "Vzz_1e21_V_per_m2": -17.4, "asymmetry": 0.72, "Vzz_axis": "at 48° to its shortest bond (to Ge)"}}}, "structure": {"cell": {"a": 12.724, "b": 3.716, "c": 8.169, "beta": 97.1}, "sites": [["Pt", "4i", 0.1487, 0, 0.3229], ["Au", "4i", 0.3433, 0, 0.1634], ["Ge", "4i", 0.0997, 0, 0.0215], ["Ge", "4i", 0.2103, 0, 0.6284], ["Ge", "4i", 0.4751, 0, 0.6454]], "relaxed_in": "r²SCAN", "starting_structure": "a calculated one from the Alexandria database"}, "ground_state": {"method": "r²SCAN", "program": "dft", "energy_above_hull_meV_per_atom": 68, "magnetic_order": "none"}, "notes_on_the_results": {"notes": ["The parameters are for atoms at rest. Velocities are for the γ ray of 77.3 keV. The splitting has the sign of eQVzz, for the ground level's tabulated quadrupole moment Q of +547 mb (Stone, IAEA, INDC(NDS)-0833, 2021).", "At Au the isomer shift comes out as +3.54 mm/s.", "By Löwdin's projections in the DFT code, Au's d orbitals hold 9.52 electrons, and dxy + dx²−y² − (dxz + dyz)/2 − dz² is +0.04, with z along the axis of Vzz. These counts move charge from anions to cations, so they compare only between sites with like neighbours, and to about 0.03 electron. A positive imbalance makes Vzz more positive, but uneven p orbitals, which aren't counted, often outweigh it.", "The isomer shift is against a source in Pt, from the density at the nucleus by a straight line that is fitted to the measured shifts of 12 sites. It misses those by nearly a fifth of their range, so the shift isn't given as a value."]}, "run_times": {"this_property": ["r²SCAN single point with electric field gradients (10 atoms, 2,400 k-points): 2.6 min on 16 vCPUs (Intel Xeon).", "r²SCAN single point with electric field gradients on a coarser k-mesh as a check (10 atoms, 1,000 k-points): 4.0 min on 4 vCPUs (Intel Xeon).", "r²SCAN single point (10 atoms, 480 k-points): 19 s on 16 vCPUs (AMD EPYC).", "Together these used 63 vCPU-minutes."]}}